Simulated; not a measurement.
{"material": "Pb on GaSb(001)", "family": "semiconductors under one contact", "design": {"semiconductor": "GaSb", "face": "(001)", "contact": "Pb"}, "name": "Pb on GaSb(001)", "semiconductor": "GaSb", "semiconductor_face": "(001)", "contact": "Pb", "contact_structure": "fcc", "contact_space_group": "Fm-3m", "spin": "none, so any magnetic order is left out", "terminating_element": null, "segregated_element": null, "method": "Periodic cells of alternating semiconductor and contact, each with two interfaces and its own orientation of the contact, which takes the strain. The learned potential PET-MAD chose each cell's endings and arrangement. Our DFT code then relaxed all but the semiconductor's middle in r²SCAN (PAW, 480 eV). A barrier joins r²SCAN's Fermi level to the bulk's HSE06 band edges through the electrostatic potential in that middle, with spin–orbit coupling in the valence edge. It and the interface energy are means of the cell's two interfaces. The interface energy is against the bulk semiconductor and the strained contact, whose strain energy is the learned potential's, at the chemical potentials given, and against the pure element for any added atoms. A relaxation has settled once its forces are under 0.12 eV/Å and the next step promises under 0.03 eV, or once they are under 0.35 eV/Å and two steps have gained under 0.03 eV.", "check_against_measurements": {"summary": "The calculated electron barriers were compared with 84 published values, for cleanly laid metals and a few silicides on 16 semiconductors, and their difference between two semiconductors under one contact was 0.42 eV off (root mean square), or 0.38 eV without two partly finished cases. Diamond, SiC, GaN and ZnO were then set aside, as their barriers had been 0.6 to 1.2 eV off in separate checks of changing the contact, and on the other eleven it was 0.30 eV off, against 0.58 eV for predicting none, with barriers that were 0.16 eV too low on average, and nearly 0.4 eV on ZnS, ZnTe and CdTe. The difference between two contacts on one III–V crystal was worse than predicting none, and so was that between two nitrides or other such compounds on Si or Ge. On Ge, counting a later comparison, six of the seven contacts that were calculated under 0.35 eV measure 0.49 to 0.60. The ordered alloys, InAs, GaSb, AlSb, AlP, BP, BAs, BeTe, CdSe, the polar faces of CdS, compound contacts on any of these but Si and Ge, hole barriers, interface energies and the effect of changing the face are unchecked.", "properties": {"electron barrier": {"bar": "missed, with an error in a change of 0.42 eV, against a bar of 0.40 and 1.50 for predicting no change, once two partly finished cases are counted", "least_change_taken_as_resolved": "0.45 eV"}}, "failed": {"a barrier's change between two contacts on one III–V crystal": "an error in a change of 0.22 eV, against a bar of 0.40 and 0.17 for predicting no change", "a barrier's change between two nitrides or other such compounds on Si or Ge": "an error in a change of 0.36 eV, against a bar of 0.40 and 0.26 for predicting no change"}}, "notes": ["every interface is clean and at 0 K; the search lets the outer 3 to 4 Å of each crystal mix, which for a reactive metal can take up most or all of the contact, as that may be only 11 Å thick", "the search is short and can miss the lowest arrangement, and the barriers have no image lowering or band bending", "the k-mesh is shifted to leave out the zone's centre, so states at a band's very edge aren't sampled; a negative barrier means that the Fermi level lies in the band, and its size is rough", "VASP supplied the band edges' small steps from the k-mesh to the true extrema, and the spin–orbit shift"], "caution": "Some of these results are doubtful; see the notes after them.", "electron_barrier_eV": 0.54, "hole_barrier_eV": 0.0, "hse06_band_gap_eV": 0.54, "interface_energy_J_per_m2": 0.42, "values_are": "means over the cells", "cells_without_a_result": 0, "barrier_standard_error_eV": 0.08, "barrier_standard_error_is": "from the 0.14 eV by which such a contact's cells usually scatter", "chemical_potentials_against_the_elements_eV": {"Ga": -0.23, "Sb": -0.23, "Pb": 0.0}, "cells": [{"contact_face": "(100)", "contact_strains_percent": [-3.0, -3.0], "area_angstrom2": 94.0, "formula": "Ga40Pb46Sb45", "electron_barrier_eV": 0.57, "hole_barrier_eV": -0.03, "interface_energy_J_per_m2": 0.44, "k_mesh": [4, 4, 1], "largest_force_eV_per_angstrom": 0.08, "relaxation_settled": true, "thickest_mixed_layer_angstrom": 0.0, "contact_atoms": 46, "contact_atoms_over_3.6_angstrom_from_the_semiconductors": 36, "structure_from_the_learned_potential": {"lattice_angstrom": [[4.336, 8.672, 0.0], [-8.672, 4.336, 0.0], [4.293, -1.833, 43.2]], "species": ["Pb", "Pb", "Pb", "Pb", "Pb", "Pb", "Pb", "Pb", "Pb", "Pb", "Pb", "Pb", "Pb", "Pb", "Pb", "Sb", "Sb", "Sb", "Sb", "Sb", "Ga", "Ga", "Ga", "Ga", "Ga", "Sb", "Sb", "Sb", "Sb", "Sb", "Ga", "Ga", "Ga", "Ga", "Ga", "Sb", "Sb", "Sb", "Sb", "Sb", "Ga", "Ga", "Ga", "Ga", "Ga", "Sb", "Sb", "Sb", "Sb", "Sb", "Ga", "Ga", "Ga", "Ga", "Ga", "Sb", "Sb", "Sb", "Sb", "Sb", "Ga", "Ga", "Ga", "Ga", "Ga", "Sb", "Sb", "Sb", "Sb", "Sb", "Ga", "Ga", "Ga", "Ga", "Ga", "Sb", "Sb", "Sb", "Sb", "Sb", "Ga", "Ga", "Ga", "Ga", "Ga", "Sb", "Sb", "Sb", "Sb", "Sb", "Ga", "Ga", "Ga", "Ga", "Ga", "Sb", "Sb", "Sb", "Sb", "Sb", "Pb", "Pb", "Pb", "Pb", "Pb", "Pb", "Pb", "Pb", "Pb", "Pb", "Pb", "Pb", "Pb", "Pb", "Pb", "Pb", "Pb", "Pb", "Pb", "Pb", "Pb", "Pb", "Pb", "Pb", "Pb", "Pb", "Pb", "Pb", "Pb", "Pb", "Pb"], "cartesian_positions_angstrom": [[0.125, 1.452, -18.556], [-5.092, 6.723, -18.65], [-1.909, 7.871, -18.48], [1.3, 8.941, -18.399], [-0.82, 4.673, -18.45], [-4.074, 3.491, -18.396], [2.412, 5.759, -18.454], [-3.008, 11.103, -18.414], [-6.623, 4.735, -16.164], [-6.344, 7.967, -16.014], [-0.064, 8.688, -15.038], [-0.524, 4.36, -14.952], [-3.754, 4.308, -14.94], [-3.498, 8.711, -14.996], [3.498, 8.661, -14.984], [-4.328, 10.852, -13.116], [-4.242, 6.55, -13.08], [-0.087, 2.13, -13.069], [-0.001, 6.526, -13.029], [-4.32, 2.166, -13.015], [-6.499, 6.506, -11.61], [-2.194, 10.922, -11.536], [2.204, 6.432, -11.541], [-2.151, 6.524, -11.466], [-2.174, 2.145, -11.454], [-2.168, 8.726, -9.986], [-6.495, 4.384, -9.981], [2.173, 8.619, -9.978], [-6.509, 8.632, -9.987], [-2.166, 4.339, -9.946], [-0.0, 8.674, -8.446], [4.337, 8.672, -8.447], [-4.333, 8.676, -8.453], [-4.335, 4.35, -8.428], [0.004, 4.328, -8.43], [0.001, 10.842, -6.904], [-4.335, 6.517, -6.898], [-4.335, 10.841, -6.905], [0.0, 2.16, -6.898], [0.0, 6.505, -6.904], [2.168, 6.504, -5.366], [-2.168, 2.168, -5.366], [-2.168, 6.504, -5.366], [-2.168, 10.84, -5.366], [-6.504, 6.504, -5.366], [2.168, 8.672, -3.833], [-2.168, 4.336, -3.833], [-2.168, 8.672, -3.833], [-6.504, 4.336, -3.833], [-6.504, 8.672, -3.833], [-4.336, 8.672, -2.3], [0.0, 0.0, -2.3], [0.0, 4.336, -2.3], [0.0, 8.672, -2.3], [-4.336, 4.336, -2.3], [-4.336, 10.84, -0.766], [0.0, 2.168, -0.766], [0.0, 6.504, -0.766], [0.0, 10.84, -0.766], [-4.336, 6.504, -0.766], [-2.168, 6.504, 0.766], [-2.168, 10.84, 0.766], [-6.504, 6.504, 0.766], [2.168, 6.504, 0.766], [-2.168, 2.168, 0.766], [-2.168, 8.672, 2.3], [-6.504, 4.336, 2.3], [-6.504, 8.672, 2.3], [2.168, 8.672, 2.3], [-2.168, 4.336, 2.3], [0.0, 4.336, 3.833], [0.0, 8.672, 3.833], [-4.336, 4.336, 3.833], [-4.336, 8.672, 3.833], [0.0, 0.0, 3.833], [0.0, 6.504, 5.366], [0.0, 10.84, 5.366], [-4.336, 6.504, 5.366], [-4.336, 10.84, 5.366], [0.0, 2.168, 5.366], [-6.505, 6.504, 6.91], [2.166, 6.499, 6.913], [-2.172, 2.165, 6.901], [-2.164, 6.504, 6.9], [-2.168, 10.837, 6.91], [-2.167, 4.335, 8.416], [-6.56, 4.33, 8.439], [2.126, 8.674, 8.451], [-6.458, 8.671, 8.45], [-2.13, 8.664, 8.452], [-4.364, 4.34, 9.919], [0.017, 4.316, 9.939], [4.262, 8.635, 10.005], [-4.266, 8.694, 10.008], [-0.003, 8.66, 10.074], [0.018, 2.163, 11.5], [-4.354, 6.482, 11.483], [-4.379, 2.249, 11.531], [0.041, 6.408, 11.551], [-4.34, 10.834, 11.584], [-2.186, 11.666, 13.438], [2.198, 5.679, 13.478], [-2.151, 2.691, 13.414], [-2.205, 5.91, 13.4], [-6.496, 6.566, 13.517], [1.372, 8.517, 14.492], [-1.852, 8.779, 14.597], [-4.133, 9.275, 16.878], [3.492, 8.202, 16.926], [-3.078, 6.016, 16.88], [-1.92, 2.769, 16.889], [0.123, 7.053, 17.061], [-6.318, 4.997, 16.882], [1.279, 3.87, 16.938], [-0.783, 10.513, 17.069], [0.214, 1.684, 19.4], [-3.022, 11.44, 19.449], [-4.117, 3.952, 19.553], [1.309, 9.288, 19.431], [2.375, 6.048, 19.463], [-5.236, 7.134, 19.378], [-2.002, 8.204, 19.406], [-0.892, 4.88, 19.528], [3.446, 8.203, 22.288], [-4.119, 9.328, 22.238], [-0.863, 10.413, 22.219], [0.202, 7.142, 22.164], [1.372, 3.855, 22.144], [-6.364, 4.973, 22.145], [-3.057, 6.081, 22.258], [-1.977, 2.751, 22.256]]}, "structure_relaxed_in_r2scan": {"lattice_angstrom": [[4.336, 8.672, 0.0], [-8.672, 4.336, 0.0], [4.274, -1.88, 43.302]], "species": ["Pb", "Pb", "Pb", "Pb", "Pb", "Pb", "Pb", "Pb", "Pb", "Pb", "Pb", "Pb", "Pb", "Pb", "Pb", "Sb", "Sb", "Sb", "Sb", "Sb", "Ga", "Ga", "Ga", "Ga", "Ga", "Sb", "Sb", "Sb", "Sb", "Sb", "Ga", "Ga", "Ga", "Ga", "Ga", "Sb", "Sb", "Sb", "Sb", "Sb", "Ga", "Ga", "Ga", "Ga", "Ga", "Sb", "Sb", "Sb", "Sb", "Sb", "Ga", "Ga", "Ga", "Ga", "Ga", "Sb", "Sb", "Sb", "Sb", "Sb", "Ga", "Ga", "Ga", "Ga", "Ga", "Sb", "Sb", "Sb", "Sb", "Sb", "Ga", "Ga", "Ga", "Ga", "Ga", "Sb", "Sb", "Sb", "Sb", "Sb", "Ga", "Ga", "Ga", "Ga", "Ga", "Sb", "Sb", "Sb", "Sb", "Sb", "Ga", "Ga", "Ga", "Ga", "Ga", "Sb", "Sb", "Sb", "Sb", "Sb", "Pb", "Pb", "Pb", "Pb", "Pb", "Pb", "Pb", "Pb", "Pb", "Pb", "Pb", "Pb", "Pb", "Pb", "Pb", "Pb", "Pb", "Pb", "Pb", "Pb", "Pb", "Pb", "Pb", "Pb", "Pb", "Pb", "Pb", "Pb", "Pb", "Pb", "Pb"], "cartesian_positions_angstrom": [[-0.045, 1.508, -18.406], [-5.104, 6.593, -18.634], [-1.923, 7.826, -18.484], [1.236, 8.923, -18.233], [-0.818, 4.71, -18.373], [-4.005, 3.449, -18.269], [2.437, 5.83, -18.495], [-2.957, 11.152, -18.454], [-6.58, 4.764, -16.181], [-6.418, 8.029, -16.114], [-0.198, 8.688, -15.018], [-0.548, 4.386, -14.882], [-3.729, 4.272, -14.875], [-3.539, 8.684, -15.005], [3.455, 8.668, -14.985], [-4.308, 10.853, -13.125], [-4.246, 6.544, -13.056], [-0.056, 2.117, -13.056], [0.021, 6.553, -12.992], [-4.318, 2.128, -12.971], [-6.488, 6.5, -11.585], [-2.196, 10.916, -11.519], [2.24, 6.44, -11.529], [-2.143, 6.518, -11.457], [-2.152, 2.138, -11.446], [-2.171, 8.72, -9.982], [-6.491, 4.38, -9.968], [2.188, 8.616, -9.969], [-6.502, 8.632, -9.982], [-2.16, 4.332, -9.946], [0.003, 8.671, -8.448], [4.345, 8.674, -8.434], [-4.331, 8.669, -8.443], [-4.329, 4.345, -8.426], [0.01, 4.327, -8.429], [0.002, 10.839, -6.904], [-4.334, 6.51, -6.895], [-4.334, 10.837, -6.903], [0.001, 2.165, -6.894], [0.0, 6.504, -6.904], [2.168, 6.504, -5.366], [-2.168, 2.168, -5.366], [-2.168, 6.504, -5.366], [-2.168, 10.84, -5.366], [-6.504, 6.504, -5.366], [2.168, 8.672, -3.833], [-2.168, 4.336, -3.833], [-2.168, 8.672, -3.833], [-6.504, 4.336, -3.833], [-6.504, 8.672, -3.833], [-4.336, 8.672, -2.3], [0.0, 0.0, -2.3], [0.0, 4.336, -2.3], [0.0, 8.672, -2.3], [-4.336, 4.336, -2.3], [-4.336, 10.84, -0.766], [0.0, 2.168, -0.766], [0.0, 6.504, -0.766], [0.0, 10.84, -0.766], [-4.336, 6.504, -0.766], [-2.168, 6.504, 0.766], [-2.168, 10.84, 0.766], [-6.504, 6.504, 0.766], [2.168, 6.504, 0.766], [-2.168, 2.168, 0.766], [-2.168, 8.672, 2.3], [-6.504, 4.336, 2.3], [-6.504, 8.672, 2.3], [2.168, 8.672, 2.3], [-2.168, 4.336, 2.3], [0.0, 4.336, 3.833], [0.0, 8.672, 3.833], [-4.336, 4.336, 3.833], [-4.336, 8.672, 3.833], [0.0, 0.0, 3.833], [0.0, 6.504, 5.366], [0.0, 10.84, 5.366], [-4.336, 6.504, 5.366], [-4.336, 10.84, 5.366], [0.0, 2.168, 5.366], [-6.505, 6.504, 6.91], [2.165, 6.503, 6.905], [-2.173, 2.165, 6.897], [-2.163, 6.504, 6.896], [-2.166, 10.834, 6.901], [-2.164, 4.336, 8.411], [-6.56, 4.322, 8.432], [2.125, 8.676, 8.443], [-6.452, 8.68, 8.444], [-2.13, 8.665, 8.442], [-4.361, 4.339, 9.902], [0.023, 4.323, 9.925], [4.265, 8.615, 9.986], [-4.265, 8.717, 9.996], [-0.006, 8.661, 10.052], [0.053, 2.153, 11.451], [-4.371, 6.495, 11.442], [-4.385, 2.245, 11.506], [0.054, 6.423, 11.534], [-4.336, 10.84, 11.593], [-2.167, 11.745, 13.432], [2.194, 5.69, 13.5], [-2.118, 2.725, 13.334], [-2.222, 5.9, 13.346], [-6.492, 6.58, 13.491], [1.394, 8.598, 14.491], [-1.868, 8.778, 14.548], [-4.127, 9.232, 16.839], [3.522, 8.192, 16.885], [-3.056, 5.969, 16.843], [-1.914, 2.757, 16.844], [0.064, 7.029, 16.929], [-6.313, 5.068, 16.866], [1.303, 3.87, 16.993], [-0.748, 10.65, 16.843], [0.187, 1.617, 19.409], [-2.908, 11.362, 19.305], [-4.138, 4.0, 19.665], [1.188, 9.31, 19.358], [2.332, 6.144, 19.355], [-5.228, 7.165, 19.384], [-1.972, 8.182, 19.342], [-0.898, 4.83, 19.631], [3.419, 8.155, 22.534], [-4.014, 9.287, 22.417], [-0.791, 10.497, 22.286], [0.134, 7.104, 22.189], [1.509, 3.919, 22.209], [-6.453, 4.953, 22.251], [-3.071, 5.959, 22.394], [-1.909, 2.721, 22.228]]}}, {"contact_face": "(111)", "contact_strains_percent": [0.2, -3.6], "area_angstrom2": 94.0, "formula": "Ga40Pb39Sb45", "electron_barrier_eV": 0.49, "hole_barrier_eV": 0.04, "interface_energy_J_per_m2": 0.4, "k_mesh": [4, 2, 1], "largest_force_eV_per_angstrom": 0.087, "relaxation_settled": true, "thickest_mixed_layer_angstrom": 0.0, "contact_atoms": 39, "contact_atoms_over_3.6_angstrom_from_the_semiconductors": 28, "structure_from_the_learned_potential": {"lattice_angstrom": [[4.336, 4.336, 0.0], [-13.008, 8.672, 0.0], [-4.317, 1.463, 40.605]], "species": ["Pb", "Pb", "Pb", "Pb", "Pb", "Pb", "Pb", "Pb", "Pb", "Pb", "Pb", "Pb", "Pb", "Pb", "Pb", "Pb", "Sb", "Sb", "Sb", "Sb", "Sb", "Ga", "Ga", "Ga", "Ga", "Ga", "Sb", "Sb", "Sb", "Sb", "Sb", "Ga", "Ga", "Ga", "Ga", "Ga", "Sb", "Sb", "Sb", "Sb", "Sb", "Ga", "Ga", "Ga", "Ga", "Ga", "Sb", "Sb", "Sb", "Sb", "Sb", "Ga", "Ga", "Ga", "Ga", "Ga", "Sb", "Sb", "Sb", "Sb", "Sb", "Ga", "Ga", "Ga", "Ga", "Ga", "Sb", "Sb", "Sb", "Sb", "Sb", "Ga", "Ga", "Ga", "Ga", "Ga", "Sb", "Sb", "Sb", "Sb", "Sb", "Ga", "Ga", "Ga", "Ga", "Ga", "Sb", "Sb", "Sb", "Sb", "Sb", "Ga", "Ga", "Ga", "Ga", "Ga", "Sb", "Sb", "Sb", "Sb", "Sb", "Pb", "Pb", "Pb", "Pb", "Pb", "Pb", "Pb", "Pb", "Pb", "Pb", "Pb", "Pb", "Pb", "Pb", "Pb", "Pb", "Pb", "Pb", "Pb", "Pb", "Pb", "Pb", "Pb"], "cartesian_positions_angstrom": [[-6.664, 6.74, -18.541], [-1.827, 1.838, -18.369], [-0.894, 5.206, -18.346], [-5.673, 10.038, -18.552], [1.471, 2.831, -18.432], [-9.106, 9.006, -18.443], [-3.332, 7.562, -18.217], [-8.18, 12.32, -18.222], [-4.269, 4.17, -18.267], [-6.28, 5.159, -15.868], [-11.064, 9.733, -15.838], [-4.88, 8.621, -15.063], [0.052, 4.338, -15.02], [-8.17, 8.653, -15.017], [3.425, 4.279, -14.998], [-3.388, 4.304, -14.894], [-4.305, 6.489, -13.081], [-8.669, 10.852, -13.082], [-8.702, 6.478, -13.088], [0.035, 6.527, -13.036], [-0.045, 2.115, -13.059], [-6.513, 6.442, -11.567], [-10.84, 10.778, -11.55], [-2.157, 6.585, -11.513], [-6.51, 10.917, -11.522], [-2.174, 2.165, -11.47], [-6.503, 8.67, -10.049], [-2.158, 4.373, -9.987], [2.17, 4.298, -9.989], [-6.497, 4.361, -9.931], [-10.844, 8.683, -9.928], [-4.366, 8.678, -8.454], [0.006, 4.337, -8.447], [-8.639, 8.669, -8.453], [-4.31, 4.352, -8.428], [4.316, 4.327, -8.427], [-0.005, 2.169, -6.902], [-8.673, 6.506, -6.906], [-8.667, 10.829, -6.898], [0.006, 6.506, -6.904], [-4.338, 6.519, -6.898], [-6.504, 10.84, -5.366], [-2.168, 6.504, -5.366], [-6.504, 6.504, -5.366], [2.168, 2.168, -5.366], [-2.168, 2.168, -5.366], [-10.84, 8.672, -3.833], [-2.168, 8.672, -3.833], [-6.504, 8.672, -3.833], [2.168, 4.336, -3.833], [-2.168, 4.336, -3.833], [-4.336, 8.672, -2.3], [0.0, 4.336, -2.3], [-4.336, 4.336, -2.3], [-8.672, 8.672, -2.3], [4.336, 4.336, -2.3], [-8.672, 6.504, -0.766], [0.0, 6.504, -0.766], [-4.336, 6.504, -0.766], [-8.672, 10.84, -0.766], [0.0, 2.168, -0.766], [-2.168, 6.504, 0.766], [2.168, 2.168, 0.766], [-2.168, 2.168, 0.766], [-6.504, 6.504, 0.766], [-6.504, 10.84, 0.766], [-2.168, 8.672, 2.3], [2.168, 4.336, 2.3], [-2.168, 4.336, 2.3], [-6.504, 8.672, 2.3], [-10.84, 8.672, 2.3], [0.0, 4.336, 3.833], [-8.672, 8.672, 3.833], [4.336, 4.336, 3.833], [-4.336, 4.336, 3.833], [-4.336, 8.672, 3.833], [0.0, 6.504, 5.366], [-8.672, 10.84, 5.366], [0.0, 2.168, 5.366], [-4.336, 6.504, 5.366], [-8.672, 6.504, 5.366], [2.167, 2.166, 6.908], [-6.503, 6.467, 6.911], [-6.5, 10.862, 6.9], [-2.173, 2.143, 6.901], [-2.17, 6.539, 6.912], [-6.497, 8.667, 8.389], [-2.18, 4.338, 8.39], [-10.8, 8.679, 8.455], [2.123, 4.324, 8.454], [-6.507, 4.335, 8.52], [4.332, 4.33, 9.928], [-4.416, 8.672, 10.014], [-8.589, 8.651, 10.0], [-0.088, 4.357, 10.0], [-4.263, 4.329, 10.015], [-0.089, 2.128, 11.478], [-8.59, 10.87, 11.489], [-4.34, 6.499, 11.552], [-8.717, 6.506, 11.56], [0.033, 6.498, 11.566], [2.178, 5.518, 13.364], [-10.851, 10.807, 13.363], [-10.851, 7.473, 13.38], [-6.526, 5.914, 13.443], [-2.159, 7.084, 13.453], [-6.135, 10.551, 16.277], [-1.358, 5.768, 16.302], [-2.317, 2.475, 16.264], [-7.087, 7.246, 16.321], [1.025, 3.349, 16.392], [-3.788, 8.172, 16.578], [-9.509, 9.608, 16.418], [-8.623, 12.97, 16.409], [-4.72, 4.79, 16.572], [-0.93, 3.794, 19.3], [2.441, 4.784, 19.252], [-3.306, 6.266, 19.325], [0.044, 7.145, 19.399], [-5.754, 8.64, 19.445], [-6.657, 5.276, 19.345], [-8.131, 11.023, 19.252], [-9.096, 7.636, 19.291], [-11.501, 10.095, 19.143]]}, "structure_relaxed_in_r2scan": {"lattice_angstrom": [[4.336, 4.336, 0.0], [-13.008, 8.672, 0.0], [-4.262, 1.557, 40.576]], "species": ["Pb", "Pb", "Pb", "Pb", "Pb", "Pb", "Pb", "Pb", "Pb", "Pb", "Pb", "Pb", "Pb", "Pb", "Pb", "Pb", "Sb", "Sb", "Sb", "Sb", "Sb", "Ga", "Ga", "Ga", "Ga", "Ga", "Sb", "Sb", "Sb", "Sb", "Sb", "Ga", "Ga", "Ga", "Ga", "Ga", "Sb", "Sb", "Sb", "Sb", "Sb", "Ga", "Ga", "Ga", "Ga", "Ga", "Sb", "Sb", "Sb", "Sb", "Sb", "Ga", "Ga", "Ga", "Ga", "Ga", "Sb", "Sb", "Sb", "Sb", "Sb", "Ga", "Ga", "Ga", "Ga", "Ga", "Sb", "Sb", "Sb", "Sb", "Sb", "Ga", "Ga", "Ga", "Ga", "Ga", "Sb", "Sb", "Sb", "Sb", "Sb", "Ga", "Ga", "Ga", "Ga", "Ga", "Sb", "Sb", "Sb", "Sb", "Sb", "Ga", "Ga", "Ga", "Ga", "Ga", "Sb", "Sb", "Sb", "Sb", "Sb", "Pb", "Pb", "Pb", "Pb", "Pb", "Pb", "Pb", "Pb", "Pb", "Pb", "Pb", "Pb", "Pb", "Pb", "Pb", "Pb", "Pb", "Pb", "Pb", "Pb", "Pb", "Pb", "Pb"], "cartesian_positions_angstrom": [[-6.69, 6.687, -18.529], [-1.904, 1.931, -18.336], [-0.874, 5.191, -18.314], [-5.731, 10.08, -18.468], [1.414, 2.735, -18.387], [-9.142, 8.987, -18.451], [-3.392, 7.586, -18.244], [-8.242, 12.371, -18.212], [-4.358, 4.198, -18.271], [-6.248, 5.169, -15.802], [-11.055, 9.715, -15.719], [-4.845, 8.622, -15.039], [0.059, 4.333, -15.032], [-8.106, 8.622, -15.034], [3.403, 4.251, -14.998], [-3.336, 4.296, -14.888], [-4.283, 6.475, -13.052], [-8.659, 10.83, -13.078], [-8.677, 6.483, -13.058], [0.035, 6.52, -13.042], [-0.012, 2.106, -13.062], [-6.488, 6.442, -11.547], [-10.817, 10.781, -11.535], [-2.137, 6.588, -11.499], [-6.499, 10.917, -11.519], [-2.17, 2.164, -11.482], [-6.496, 8.674, -10.051], [-2.147, 4.371, -9.992], [2.177, 4.301, -9.992], [-6.489, 4.36, -9.92], [-10.841, 8.681, -9.926], [-4.362, 8.68, -8.451], [0.011, 4.337, -8.447], [-8.635, 8.67, -8.455], [-4.3, 4.353, -8.426], [4.319, 4.328, -8.425], [-0.004, 2.17, -6.903], [-8.672, 6.508, -6.907], [-8.667, 10.831, -6.901], [0.008, 6.507, -6.906], [-4.336, 6.519, -6.899], [-6.504, 10.84, -5.366], [-2.168, 6.504, -5.366], [-6.504, 6.504, -5.366], [2.168, 2.168, -5.366], [-2.168, 2.168, -5.366], [-10.84, 8.672, -3.833], [-2.168, 8.672, -3.833], [-6.504, 8.672, -3.833], [2.168, 4.336, -3.833], [-2.168, 4.336, -3.833], [-4.336, 8.672, -2.3], [0.0, 4.336, -2.3], [-4.336, 4.336, -2.3], [-8.672, 8.672, -2.3], [4.336, 4.336, -2.3], [-8.672, 6.504, -0.766], [0.0, 6.504, -0.766], [-4.336, 6.504, -0.766], [-8.672, 10.84, -0.766], [0.0, 2.168, -0.766], [-2.168, 6.504, 0.766], [2.168, 2.168, 0.766], [-2.168, 2.168, 0.766], [-6.504, 6.504, 0.766], [-6.504, 10.84, 0.766], [-2.168, 8.672, 2.3], [2.168, 4.336, 2.3], [-2.168, 4.336, 2.3], [-6.504, 8.672, 2.3], [-10.84, 8.672, 2.3], [0.0, 4.336, 3.833], [-8.672, 8.672, 3.833], [4.336, 4.336, 3.833], [-4.336, 4.336, 3.833], [-4.336, 8.672, 3.833], [0.0, 6.504, 5.366], [-8.672, 10.84, 5.366], [0.0, 2.168, 5.366], [-4.336, 6.504, 5.366], [-8.672, 6.504, 5.366], [2.167, 2.162, 6.897], [-6.502, 6.458, 6.907], [-6.498, 10.859, 6.897], [-2.174, 2.143, 6.898], [-2.171, 6.54, 6.907], [-6.498, 8.658, 8.376], [-2.181, 4.34, 8.381], [-10.802, 8.681, 8.441], [2.121, 4.316, 8.44], [-6.506, 4.329, 8.519], [4.33, 4.324, 9.905], [-4.416, 8.659, 9.997], [-8.598, 8.65, 9.972], [-0.081, 4.343, 9.977], [-4.263, 4.33, 10.005], [-0.117, 2.122, 11.448], [-8.572, 10.861, 11.447], [-4.346, 6.496, 11.542], [-8.734, 6.506, 11.524], [0.048, 6.479, 11.541], [2.168, 5.502, 13.385], [-10.849, 10.822, 13.301], [-10.845, 7.481, 13.376], [-6.556, 5.891, 13.412], [-2.144, 7.072, 13.428], [-6.149, 10.53, 16.349], [-1.417, 5.694, 16.251], [-2.373, 2.407, 16.374], [-7.103, 7.199, 16.281], [0.984, 3.263, 16.413], [-3.788, 8.069, 16.576], [-9.53, 9.628, 16.363], [-8.644, 12.924, 16.399], [-4.784, 4.773, 16.54], [-0.896, 3.878, 19.326], [2.481, 4.844, 19.272], [-3.236, 6.349, 19.374], [0.091, 7.202, 19.367], [-5.743, 8.699, 19.465], [-6.586, 5.339, 19.378], [-8.11, 11.064, 19.242], [-9.096, 7.664, 19.252], [-11.438, 10.211, 19.224]]}}, {"contact_face": "(111)", "contact_strains_percent": [4.1, 0.2], "area_angstrom2": 56.4, "formula": "Ga21Pb22Sb24", "electron_barrier_eV": 0.54, "hole_barrier_eV": -0.0, "interface_energy_J_per_m2": 0.42, "k_mesh": [6, 4, 1], "largest_force_eV_per_angstrom": 0.108, "relaxation_settled": true, "thickest_mixed_layer_angstrom": 0.0, "contact_atoms": 22, "contact_atoms_over_3.6_angstrom_from_the_semiconductors": 16, "structure_from_the_learned_potential": {"lattice_angstrom": [[4.336, 4.336, 0.0], [-8.672, 4.336, 0.0], [2.639, -0.648, 36.848]], "species": ["Pb", "Pb", "Pb", "Pb", "Pb", "Pb", "Pb", "Pb", "Pb", "Sb", "Sb", "Sb", "Ga", "Ga", "Ga", "Sb", "Sb", "Sb", "Ga", "Ga", "Ga", "Sb", "Sb", "Sb", "Ga", "Ga", "Ga", "Sb", "Sb", "Sb", "Ga", "Ga", "Ga", "Sb", "Sb", "Sb", "Ga", "Ga", "Ga", "Sb", "Sb", "Sb", "Ga", "Ga", "Ga", "Sb", "Sb", "Sb", "Ga", "Ga", "Ga", "Sb", "Sb", "Sb", "Pb", "Pb", "Pb", "Pb", "Pb", "Pb", "Pb", "Pb", "Pb", "Pb", "Pb", "Pb", "Pb"], "cartesian_positions_angstrom": [[-5.116, 3.404, -14.935], [-4.15, 6.75, -15.073], [2.09, 4.912, -15.226], [1.084, 1.501, -15.052], [-1.632, 4.078, -15.07], [0.142, 5.525, -12.728], [-6.276, 6.524, -11.946], [-1.23, 2.239, -11.984], [-2.783, 6.538, -11.897], [-2.19, 4.299, -10.025], [-6.532, 4.358, -9.965], [2.206, 4.42, -10.008], [-0.011, 4.386, -8.495], [-4.34, 4.27, -8.455], [-8.686, 4.351, -8.412], [-4.334, 6.48, -6.918], [0.0, 2.206, -6.913], [-0.001, 6.489, -6.878], [-2.168, 2.168, -5.366], [-2.168, 6.504, -5.366], [2.168, 2.168, -5.366], [-2.168, 4.336, -3.833], [-6.504, 4.336, -3.833], [2.168, 4.336, -3.833], [4.336, 4.336, -2.3], [0.0, 4.336, -2.3], [-4.336, 4.336, -2.3], [0.0, 2.168, -0.766], [0.0, 6.504, -0.766], [-4.336, 6.504, -0.766], [-2.168, 6.504, 0.766], [2.168, 2.168, 0.766], [-2.168, 2.168, 0.766], [-6.504, 4.336, 2.3], [2.168, 4.336, 2.3], [-2.168, 4.336, 2.3], [0.0, 4.336, 3.833], [-4.336, 4.336, 3.833], [0.0, 0.0, 3.833], [0.0, 6.504, 5.366], [-4.336, 6.504, 5.366], [0.0, 2.168, 5.366], [2.167, 2.166, 6.919], [-2.171, 2.137, 6.901], [-2.165, 6.532, 6.901], [-2.171, 4.336, 8.387], [-6.461, 4.339, 8.469], [2.124, 4.327, 8.468], [4.336, 4.325, 9.939], [-4.248, 4.31, 10.021], [-0.093, 4.368, 10.014], [-4.259, 6.532, 11.509], [-0.08, 2.131, 11.482], [-0.016, 6.507, 11.607], [-6.518, 6.47, 13.394], [-2.16, 1.191, 13.359], [-2.183, 7.456, 13.417], [-2.398, 2.706, 16.127], [-1.398, 5.991, 16.136], [-8.498, 4.384, 16.297], [-4.808, 5.253, 16.215], [1.009, 3.498, 16.338], [-5.613, 7.221, 18.988], [-6.326, 3.713, 18.82], [0.555, 5.537, 19.108], [-0.486, 2.007, 19.014], [-2.963, 4.68, 19.002]]}, "structure_relaxed_in_r2scan": {"lattice_angstrom": [[4.336, 4.336, 0.0], [-8.672, 4.336, 0.0], [3.696, 0.251, 36.831]], "species": ["Pb", "Pb", "Pb", "Pb", "Pb", "Pb", "Pb", "Pb", "Pb", "Sb", "Sb", "Sb", "Ga", "Ga", "Ga", "Sb", "Sb", "Sb", "Ga", "Ga", "Ga", "Sb", "Sb", "Sb", "Ga", "Ga", "Ga", "Sb", "Sb", "Sb", "Ga", "Ga", "Ga", "Sb", "Sb", "Sb", "Ga", "Ga", "Ga", "Sb", "Sb", "Sb", "Ga", "Ga", "Ga", "Sb", "Sb", "Sb", "Ga", "Ga", "Ga", "Sb", "Sb", "Sb", "Pb", "Pb", "Pb", "Pb", "Pb", "Pb", "Pb", "Pb", "Pb", "Pb", "Pb", "Pb", "Pb"], "cartesian_positions_angstrom": [[-4.875, 3.848, -15.2], [-3.907, 7.098, -15.272], [2.298, 5.1, -15.105], [1.356, 1.773, -14.894], [-1.007, 4.101, -15.094], [0.133, 6.145, -12.841], [-6.169, 6.486, -11.841], [-1.142, 2.2, -11.883], [-2.874, 6.493, -11.915], [-2.196, 4.31, -10.012], [-6.548, 4.28, -9.94], [2.191, 4.413, -9.979], [-0.03, 4.387, -8.471], [-4.346, 4.258, -8.448], [-8.695, 4.332, -8.392], [-4.335, 6.462, -6.91], [-0.0, 2.2, -6.912], [-0.001, 6.486, -6.866], [-2.168, 2.168, -5.366], [-2.168, 6.504, -5.366], [2.168, 2.168, -5.366], [-2.168, 4.336, -3.833], [-6.504, 4.336, -3.833], [2.168, 4.336, -3.833], [4.336, 4.336, -2.3], [0.0, 4.336, -2.3], [-4.336, 4.336, -2.3], [0.0, 2.168, -0.766], [0.0, 6.504, -0.766], [-4.336, 6.504, -0.766], [-2.168, 6.504, 0.766], [2.168, 2.168, 0.766], [-2.168, 2.168, 0.766], [-6.504, 4.336, 2.3], [2.168, 4.336, 2.3], [-2.168, 4.336, 2.3], [0.0, 4.336, 3.833], [-4.336, 4.336, 3.833], [0.0, 0.0, 3.833], [0.0, 6.504, 5.366], [-4.336, 6.504, 5.366], [0.0, 2.168, 5.366], [2.165, 2.168, 6.906], [-2.174, 2.142, 6.892], [-2.167, 6.538, 6.89], [-2.187, 4.342, 8.369], [-6.486, 4.346, 8.459], [2.103, 4.33, 8.455], [4.308, 4.341, 9.926], [-4.276, 4.329, 9.98], [-0.109, 4.368, 9.987], [-4.273, 6.538, 11.477], [-0.131, 2.147, 11.471], [-0.045, 6.522, 11.557], [-6.539, 6.439, 13.351], [-2.234, 1.25, 13.393], [-2.191, 7.449, 13.412], [-2.245, 2.74, 16.276], [-1.196, 6.015, 16.164], [-8.574, 4.333, 16.27], [-4.648, 5.111, 16.102], [1.06, 3.504, 16.228], [-5.521, 7.015, 18.788], [-6.352, 3.626, 18.67], [0.498, 5.266, 19.078], [-0.287, 1.719, 19.063], [-3.019, 4.583, 18.95]]}}], "notes_on_the_results": {"notes": ["in cells 1, 2 and 3 the two interfaces together are rich in the semiconductor's anions, as the search could choose among a face's endings and add atoms; a real contact with fewer to draw on could have another barrier", "the chemical potentials given are in the middle of the range that the two crystals allow; the search could add or remove atoms at those, as if from a reservoir, and the interface energy includes what that gained; had the two crystals been their only source, with pure elements left over, the same cells would give about 0.5 J/m², or less if those elements reacted in turn", "the calculated gap is 0.2 to 0.4 eV narrower than the measured one"]}, "run_times": ["structure search with the learned potential PET-MAD, 3 runs (67 to 131 atoms): 261 to 634 s each on 16 vCPUs (AMD EPYC, Intel Xeon).", "r²SCAN relaxation in our DFT code, 3 runs (67 to 131 atoms): 148 to 346 s each on 16 vCPUs (AMD EPYC).", "r²SCAN single point in our DFT code (131 atoms): 536 s on 60 vCPUs (AMD EPYC).", "r²SCAN single point in our DFT code, 2 runs (67 to 124 atoms): 75 to 155 s each on 16 vCPUs (AMD EPYC)."]}